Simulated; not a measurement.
{"formula": "Cu5Ge", "space_group": "Cmmm", "property": "optical response and colour of a metal", "method": {"name": "r²SCAN", "program": "dft", "known_error": "In our tests on 21 metals, its reflectance near 633 nm missed the measured one by 4 percentage points in the median, but by 19 to 28 in copper, TiN and AuAl₂, and in an earlier test by 38 in VN."}, "notes": ["The spectrum is that of independent particles, without local fields or spin–orbit coupling. The free electrons' damping isn't calculated, but taken as 0.1 eV. The transitions between bands are smeared by 0.1 eV, and their lifetimes, which would smooth peaks and dips, are left out.", "A reflectance is a flat surface's at normal incidence, and the colour is that of its mirror reflection in daylight. They and ε are means over polarisations. The film is free-standing and has that mean ε, and the sunlight is AM1.5G. The sphere is far smaller than the wavelength, and a value for a range is a mean over photon energy.", "r²SCAN puts the filled d bands of Cu too high, so any transitions from them begin too low, in a true metal by some tenths of an eV.", "The lowest plasmon is taken as the first energy at which ε₁ rises through zero with an ε₂ under 2, or under 5 if that zero is sharp. The strongest peak of energy loss can lie far higher. Over 8 eV ε₁ often grazes zero, so the plasmon can be many eV wide, and another zero could have counted. Its energy hasn't been tested against measurement."], "structure": {"cell": {"a": 3.673, "b": 10.711, "c": 3.671}, "sites": [["Cu", "2a", 0, 0, 0], ["Cu", "4i", 0, 0.3301, 0], ["Cu", "4j", 0, 0.1663, 0.5], ["Ge", "2c", 0.5, 0, 0.5]], "relaxed_in": "r²SCAN", "starting_structure": "a calculated one from the Alexandria database"}, "values": {"unscreened_plasma_energy_of_free_electrons_eV": 7.78, "least_unscreened_plasma_energy_over_polarisations_eV": 7.44, "polarisation_of_plasmon_and_onset": "none, as they are those of the mean ε", "lowest_plasmon_eV": 17.34, "interband_onset_eV": null, "reflectance_percent": {"450 nm": 54, "550 nm": 62, "633 nm": 76, "650 nm": 77}, "permittivity_at_633_nm": {"ε1": -13, "ε2": 9.0}, "interband_ε2": {"0.5 eV": 105, "0.75 eV": 33, "1 eV": 18, "1.25 eV": 14, "1.5 eV": 9.9, "2 eV": 8.0, "3 eV": 8.2, "5 eV": 7.2}, "plasmonic_quality_−ε1/ε2_at_633_nm": 1.5, "colour_CIELAB": {"L*": 84, "a*": 6, "b*": 9, "C*": 11}, "sunlight_absorbed_by_an_opaque_piece_percent": 23, "daylight_through_a_10_nm_film_percent": 38, "width_of_hyperbolic_range_eV": 0.0, "absorption_of_a_small_sphere_in_water_um2_per_um3": {"400 to 700 nm": 24, "700 to 1350 nm": 2.1}, "mean_interband_ε2_from_800_to_2500_nm": 28}, "ground_state": {"method": "r²SCAN", "program": "dft", "energy_above_hull_meV_per_atom": 18, "magnetic_order": "none"}, "notes_on_the_results": {"notes": ["The free electrons' plasma energy is 7.78 eV (8.3 along a, 7.4 along b and 7.6 along c). With the transitions between bands, the lowest plasmon lies at 17.34 eV, where the mean ε₁ rises through zero and ε₂, with the free electrons' part, is 0.88.", "The mean ε₂ of the transitions between bands is already over 1 at 0.3 eV, the lowest energy that is looked at, so no onset is given. A clear window, in which it stays under 1 just above the plasmon, is looked for only where the plasmon lies under 5 eV.", "At 633 nm, depending on the polarisation, it reflects 78% along a, 76% along b and 73% along c, a contrast of 5 points.", "The absorption of a small sphere of it in water has no strong, clear peak between 0.5 and 5 eV, but rises to 66 μm² per μm³ by 5 eV. The sphere's plasmon needs ε₁ near −3.5 and a small ε₂."]}, "run_times": {"this_property": ["r²SCAN single point with independent-particle optics (6 atoms, 768 k-points, 24 empty bands): 8.2 min on 4 vCPUs (AMD EPYC)."]}}